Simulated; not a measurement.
{"formula": "NbS4", "space_group": "C2/c", "property": "point defect", "of": {"defect": "interstitial H"}, "method": {"name": "HSE06 supercell at one k-point, with the atoms held where r²SCAN+rVV10 left them after a search in PBEsol, and corrected for its size", "program": "VASP 6.6.1, with our DFT code for the band gap and the permittivities, and pydefect 0.10.1 for the correction", "known_error": "Hydrogen's levels were 0.09 eV from measured ones on average in eight semiconductors."}, "notes": ["Charges from +1 to −1 were calculated, in a supercell of 60 atoms whose images lie 10.5 Å apart. There, at one mean-value k-point, away from Γ, VASP relaxed 14 defect structures with PBEsol, and then, with r²SCAN+rVV10, the best at each charge that the defect held. A relaxation stops, often at its first step in the second functional, once it is predicted to gain under 4 meV more in the first or 8 meV in the second, and that gain is counted. One that runs out of steps may have up to 50 meV left. The size correction (after Kumagai and Oba) uses a static permittivity of 5.1 to 11.8 by axis.", "Only its likeliest places were calculated, so a lower one may have been missed. Only the nearest neighbours are listed, so longer bonds may be left out."], "caution": "Some of these results are doubtful; see the notes after them.", "structure": {"cell": {"a": 13.261, "b": 10.491, "c": 7.012, "beta": 112.78}, "sites": [["Nb", "8f", 0.133, 0.2516, 0.3828], ["S", "8f", 0.0114, 0.1539, 0.019], ["S", "8f", 0.03, 0.3488, 0.0361], ["S", "8f", 0.2265, 0.3099, 0.7564], ["S", "8f", 0.2474, 0.4407, 0.5558]], "relaxed_in": "r²SCAN+rVV10", "starting_structure": "a guess, made by putting other elements into another crystal's structure, and relaxing or resizing it with learned potentials"}, "values": {"host_band_gap_eV": 1.61, "stable_charges": [0, -1], "transition_levels": [{"charges": "0/-1", "above_valence_band_eV": null, "below_conduction_band_eV": null}]}, "ground_state": {"method": "r²SCAN+rVV10", "program": "our DFT code", "energy_above_hull_meV_per_atom": 16, "magnetic_order": "none"}, "notes_on_the_results": {"notes": ["VASP then ran HSE06 on three of the defect's structures and on the perfect cell, with the atoms held. Those are the states that were stable in r²SCAN or might become so, and the hybrid hasn't tested any other charge. The valence-band top is the perfect cell's highest level, moved by r²SCAN's step from its k-point to the true top, and the gap of 1.6 eV is HSE06's by our DFT code.", "A carrier that is widely spread in r²SCAN isn't shown to be localised in the hybrid. In so small a cell its exchange with itself and the size correction then make its level too deep, so that isn't settled. In our tests such acceptors came out 0.15 to 0.35 eV deeper than measured.", "As the Fermi level rises through the gap, the defect's charge goes from 0 to −1. (0/−1) isn't settled, and came out 0.35 eV above the valence-band top and 1.26 eV below the conduction-band bottom. No positive state was found to be stable in the gap (though the crossing (+1/0) lies only 0.05 eV inside the valence band).", "Counting from the valence-band top, the study from r²SCAN+rVV10's energies, in the same gap, has (0/−1) shallow, about 0.24 eV from the valence-band top by a hydrogen-like model.", "At a charge of 0, with one unpaired electron and 83% of the atoms' spin on four Nb, it has 1 S at 1.35 Å. At a charge of −1, it has 1 S at 1.35 Å.", "The remaining notes are on the crystal's structure and ground state.", "Learned potentials relaxed some other structures of this formula and put them higher, and DFT didn't calculate them, so one may still be lower.", "At its size, the gap in r²SCAN+rVV10 is typically 20 to 40% too narrow, by our tests, and can be under half the real one."]}, "run_times": {"this_property": ["Our DFT code, r²SCAN single point (20 atoms, 24 k-points): 9 s on 4 vCPUs (AMD EPYC).", "Our DFT code, r²SCAN single point (20 atoms, 96 k-points): 10 s on 16 vCPUs (AMD EPYC).", "Our DFT code, r²SCAN single point with band energies, 2 runs (20 atoms, 24 k-points): 12 s (bands at 68 k-points) and 13 s (bands at 54 k-points) on 16 vCPUs (AMD EPYC).", "Our DFT code, r²SCAN single point with band energies, 2 runs (20 atoms): 16 s (24 k-points, bands at 15 k-points) and 16 s (45 k-points, bands at 4 k-points) on 4 vCPUs (AMD EPYC).", "Our DFT code, HSE06 single point with band energies (20 atoms, 36 k-points, bands at 5 k-points): 2.7 min on 32 vCPUs (AMD EPYC).", "Our DFT code, r²SCAN DFPT Γ-point phonons, permittivity and Born charges with their ground state (20 atoms, 60 k-points, further k-points of its own for the field's response): 2.2 min on 16 vCPUs (AMD EPYC).", "pydefect, finite-size charge corrections, 16 runs: 2 to 4 s each on 4 vCPUs, summing to 49 s.", "Its runs, timed or not, include those on the perfect crystal, and the semilocal search for the defect's structures."]}}